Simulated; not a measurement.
{"material": "monolayer ZrSe₂ on graphite", "family": "contacts to monolayer semiconductors", "design": {"channel": "ZrSe2", "contact": "graphite", "face": null}, "system": "monolayer ZrSe₂ on graphite", "channel": "ZrSe₂", "contact": "graphite", "contact_structure": "Bernal", "contact_face": "(0001)", "method": "One unstrained sheet on a slab of the contact, relaxed in r²SCAN+rVV10 by our DFT code, with 0.1 eV of Gaussian smearing, from a structure that the learned potential PET-MAD had chosen and relaxed. The free sheet's HSE06 band edges, with spin–orbit shifts from r²SCAN in VASP, are placed by the electrostatic potential at the sheet's innermost atoms. The values are the cells' weighted mean.", "check_against_measurements": {"summary": "Against published spectra of 18 monolayers on clean conductors (such as those of Bruix et al.), hole barriers were 0.20 eV off (root mean square, and 0.64 at worst), and the change from one channel to another 0.13 eV off, while three monolayer transistors' electron barriers (Xing et al. and Liu et al.) were 0.16 to 0.63 eV under the calculated ones. The change from one contact to another is much less sure: in those spectra it was 0.23 eV off, no better than predicting no change (0.20), and in devices, mostly of thicker flakes that were calculated as one sheet, it was 0.34 eV off against 0.42, a gain that rests on one laboratory's series, with only 5 of 14 large calculated changes measured at half their size or more. One more measured contact gave no result, as its relaxation didn't settle. A later comparison, with one spectrum each of MoSSe, WSSe, PtTe₂, phosphorene, arsenene and PbI₂ (such as that of Sakano et al.), was worse: their hole barriers were 0.38 eV off (0.73 for phosphorene), and a change of channel 0.41 eV, against 0.73 for predicting none. Beyond those, only the dichalcogenides of Mo and W, PtSe₂, InSe and GaSe were compared. The other properties, the metallic compounds and most of the other contacts weren't.", "properties": {"electron barrier": {"bar": "missed, with an error of 0.23 eV in a change of contact in spectra, against 0.20 for predicting no change, though it met the bar in devices and, over all the spectra, for a change of channel", "least_change_taken_as_resolved": "0.45 eV"}, "hole barrier": {"bar": "missed, with an error of 0.23 eV in a change of contact in spectra, against 0.20 for predicting no change, though it met the bar in devices and, over all the spectra, for a change of channel", "least_change_taken_as_resolved": "0.45 eV"}}, "failed": {"a barrier's change between two contacts, against spectra": "an error in a change of 0.23 eV, against a bar of 0.40 and 0.20 for predicting no change, though it beat that against devices"}}, "limits": "This is an ideal, clean and static contact to an undoped sheet, unlike a metal that is evaporated straight onto one. The free sheet's edges are moved rigidly, which leaves out the contact's screening of the gap and the mixing of their states. Barriers read from transistors can be far lower. Only pure Fe, Co and Ni have spin, and no charge density wave is looked for, though a contact's free top layer can relax into one. The sheet can shift one thin slab's work function by up to about 0.3 eV.", "definitions": "The electron barrier is the sheet's conduction edge less the Fermi level, and the hole barrier the Fermi level less its valence edge. The spacing is between the two facing planes of atoms. The work of separation parts the two without letting either relax.", "free_sheet": {"structure": "1T", "lattice_A": [3.792, 3.792], "ionisation_energy_eV": 6.015, "electron_affinity_eV": 4.972}, "values": {"electron_barrier_eV": 0.224, "hole_barrier_eV": 0.818, "work_function_of_slab_underside_eV": 4.422, "vacuum_level_change_on_adding_sheet_eV": 0.763, "rigid_work_of_separation_J_per_m2": 0.292, "spacing_between_outer_planes_A": 3.456}, "cells": [{"contact_thickness": "3 layers", "contact_strains": [0.0112, 0.0112], "area_A2": 37.36, "weight": 1, "values": {"electron_barrier_eV": 0.224, "hole_barrier_eV": 0.818, "work_function_of_slab_underside_eV": 4.422, "vacuum_level_change_on_adding_sheet_eV": 0.763, "rigid_work_of_separation_J_per_m2": 0.292, "spacing_between_outer_planes_A": 3.456}, "largest_force_eV_per_A": 0.013, "structure_from_learned_potential": {"cell_A": [[0.0, 6.568, 0.0], [-5.688, -3.284, 0.0], [0.0, 0.0, 27.956]], "symbols": ["Zr", "Se", "Se", "Zr", "Se", "Se", "Zr", "Se", "Se", "C", "C", "C", "C", "C", "C", "C", "C", "C", "C", "C", "C", "C", "C", "C", "C", "C", "C", "C", "C", "C", "C", "C", "C", "C", "C", "C", "C", "C", "C", "C", "C", "C", "C", "C", "C", "C", "C", "C", "C", "C", "C"], "positions_A": [[-8.648, 1.839, 19.397], [-8.644, 4.032, 20.956], [-6.746, 2.937, 17.831], [-4.855, 1.837, 19.401], [-4.85, 4.034, 20.956], [-2.953, 2.936, 17.834], [-6.749, 5.122, 19.401], [-6.748, 7.318, 20.956], [-4.851, 6.221, 17.825], [0.067, 0.016, 14.281], [-0.746, 2.361, 14.288], [-2.371, 0.485, 14.281], [-3.996, -1.392, 14.286], [-1.559, 4.707, 14.285], [-3.184, 2.831, 14.281], [-4.809, 0.954, 14.284], [-4.538, 2.362, 14.282], [-5.351, -1.861, 14.287], [-1.288, -0.454, 14.279], [-2.913, 4.239, 14.286], [-0.475, 3.769, 14.288], [-2.1, 1.892, 14.284], [-3.726, 0.016, 14.283], [0.0, 0.0, 10.68], [-0.813, 2.346, 10.68], [-2.438, 0.469, 10.68], [-4.063, -1.408, 10.68], [-1.625, 4.692, 10.68], [-3.251, 2.815, 10.68], [-4.876, 0.938, 10.68], [-0.271, 5.161, 10.68], [-1.084, 0.938, 10.68], [-2.709, -0.938, 10.68], [-4.334, 3.753, 10.68], [-1.896, 3.284, 10.68], [-3.521, 1.408, 10.68], [-5.147, -0.469, 10.68], [0.0, 0.0, 7.0], [-0.813, 2.346, 7.0], [-2.438, 0.469, 7.0], [-4.063, -1.408, 7.0], [-1.625, 4.692, 7.0], [-3.251, 2.815, 7.0], [-4.876, 0.938, 7.0], [-4.605, 2.346, 7.0], [-5.418, -1.877, 7.0], [-1.354, -0.469, 7.0], [-2.98, 4.223, 7.0], [-0.542, 3.753, 7.0], [-2.167, 1.877, 7.0], [-3.792, 0.0, 7.0]]}, "structure_after_dft": {"cell_A": [[0.0, 6.568, 0.0], [-5.688, -3.284, 0.0], [0.0, 0.0, 27.956]], "symbols": ["Zr", "Se", "Se", "Zr", "Se", "Se", "Zr", "Se", "Se", "C", "C", "C", "C", "C", "C", "C", "C", "C", "C", "C", "C", "C", "C", "C", "C", "C", "C", "C", "C", "C", "C", "C", "C", "C", "C", "C", "C", "C", "C", "C", "C", "C", "C", "C", "C", "C", "C", "C", "C", "C", "C"], "positions_A": [[-8.637, 1.844, 19.105], [-8.638, 4.032, 20.67], [-6.74, 2.939, 17.536], [-4.844, 1.843, 19.104], [-4.844, 4.032, 20.67], [-2.946, 2.939, 17.535], [-6.74, 5.128, 19.107], [-6.74, 7.317, 20.669], [-4.846, 6.221, 17.534], [0.051, 0.012, 14.077], [-0.762, 2.357, 14.085], [-2.387, 0.481, 14.077], [-4.012, -1.396, 14.08], [-1.574, 4.704, 14.078], [-3.2, 2.827, 14.073], [-4.825, 0.95, 14.081], [-4.554, 2.358, 14.076], [-5.366, -1.865, 14.083], [-1.303, -0.458, 14.074], [-2.928, 4.234, 14.075], [-0.491, 3.765, 14.085], [-2.116, 1.888, 14.078], [-3.741, 0.012, 14.079], [0.0, 0.0, 10.718], [-0.813, 2.346, 10.718], [-2.438, 0.469, 10.718], [-4.063, -1.408, 10.718], [-1.625, 4.692, 10.718], [-3.251, 2.815, 10.718], [-4.876, 0.938, 10.718], [-0.271, 5.161, 10.718], [-1.084, 0.938, 10.718], [-2.709, -0.938, 10.718], [-4.334, 3.753, 10.718], [-1.896, 3.284, 10.718], [-3.521, 1.408, 10.718], [-5.147, -0.469, 10.718], [0.0, 0.0, 7.356], [-0.813, 2.346, 7.356], [-2.438, 0.469, 7.356], [-4.063, -1.408, 7.356], [-1.625, 4.692, 7.356], [-3.251, 2.815, 7.356], [-4.876, 0.938, 7.356], [-4.605, 2.346, 7.356], [-5.418, -1.877, 7.356], [-1.354, -0.469, 7.356], [-2.98, 4.223, 7.356], [-0.542, 3.753, 7.356], [-2.167, 1.877, 7.356], [-3.792, 0.0, 7.356]]}}], "notes_on_the_results": {"notes": ["in the slab's own method the sheet's conduction edge lies at +0.05 eV from the Fermi level, so with 0.1 eV of smearing electrons enter that band and hold the Fermi level there; the electron barrier uses HSE06's edge with its spin–orbit shift, which lies at +0.18 eV from that one"]}, "run_times": ["starting structure from the learned potential PET-MAD (51 atoms): 55 s on 16 vCPUs (AMD EPYC).", "r²SCAN+rVV10 relaxation in our DFT code (51 atoms): 196 s on 16 vCPUs (AMD EPYC).", "r²SCAN+rVV10 single point in our DFT code (51 atoms): 76 s on 16 vCPUs (AMD EPYC).", "r²SCAN+rVV10 single points on the whole and its two parts in our DFT code (51 atoms): 62 s on 16 vCPUs (AMD EPYC)."]}